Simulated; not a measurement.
{"formula": "TlGeBrF2", "space_group": "P2_1/m", "property": "spin–orbit splittings at the band edges", "method": {"name": "r²SCAN with spin–orbit coupling", "program": "dft", "known_error": "In our tests on 11 semiconductors with no atom heavier than tellurium, r²SCAN's split-off energies were typically 5% under the measured ones (in Carrier and Wei, arXiv:cond-mat/0403409), while its gaps are usually too narrow, and its spin splittings have had only one test against measurement (Sakano et al., arXiv:1205.3005)."}, "notes": ["The bands, and so the gap, were made self-consistent with spin–orbit coupling, with no atom moved.", "The crystal has an inversion, which with time reversal keeps every level twofold, so no band's spins are split.", "Coordinates of k are in the reciprocal axes of the conventional cell.", "The remaining notes are on the crystal's structure and ground state.", "Without spin–orbit coupling, the gap in r²SCAN+rVV10 of a halide of Tl or Pb is typically about 10% too narrow.", "With spin–orbit coupling a gap in r²SCAN+rVV10 is usually too narrow, so it needn't be nearer the real one than the gap without."], "structure": {"cell": {"a": 5.772, "b": 6.136, "c": 7.239, "beta": 114.04}, "sites": [["Tl", "2e", 0.1815, 0.25, 0.3453], ["Ge", "2e", 0.3315, 0.25, 0.8947], ["Br", "2e", 0.7559, 0.25, 0.8404], ["F", "4f", 0.2077, 0.0367, 0.7027]], "relaxed_in": "r²SCAN+rVV10", "starting_structure": "a calculated one, made by putting other elements into a structure from the Materials Project or the Crystallography Open Database and relaxing it with the learned potential PET-OMat"}, "values": {"r²SCAN_gap_without_the_coupling_eV": 3.32, "r²SCAN_gap_with_the_coupling_eV": 3.2, "valence_top_at": "zone-boundary point k = (0.5, 0, 0)", "conduction_bottom_at": "near k = (0.35, 0.01, 0.09)", "valence_spin_splitting_meV": 0, "valence_spin_splitting_coefficient_α_eV_Å": 0, "conduction_spin_splitting_meV": 0, "conduction_spin_splitting_coefficient_α_eV_Å": 0}, "ground_state": {"method": "r²SCAN+rVV10", "program": "dft", "energy_above_hull_meV_per_atom": 63, "magnetic_order": "none"}, "notes_on_the_results": {"notes": ["Without the coupling, neither edge is a threefold level that lies clear of the other bands, so no split-off energy is given."]}, "run_times": {"this_property": ["r²SCAN single point, 2 runs (10 atoms): 5 s (48 k-points) and 9 s (160 k-points) on 4 vCPUs (AMD EPYC).", "r²SCAN single point with band energies (10 atoms, 48 k-points, bands at 114 k-points): 9 s on 16 vCPUs (Intel Xeon).", "r²SCAN single point with band energies, 2 runs (10 atoms, 48 k-points): 7 s (bands at 42 k-points) and 7 s (bands at 37 k-points) on 4 vCPUs (AMD EPYC).", "r²SCAN+SOC single point with band energies (10 atoms, 48 k-points, with a search for the band edges over many further k-points): 12 s on 16 vCPUs (Intel Xeon).", "Together these used 7.5 vCPU-minutes."]}}